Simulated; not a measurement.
{"formula": "RbK2BAs2", "space_group": "C2/c", "property": "electric field gradients and quadrupole couplings", "method": {"name": "r²SCAN+rVV10", "program": "dft", "known_error": "In our tests on 74 crystals, 83 quadrupole couplings of various elements lay typically 10% from the measured ones, and within 25% four times in five, though small ones can be far off."}, "notes": ["The gradients are for atoms at rest. Vzz is the tensor's principal value of largest size. A coupling is the size of eQVzz/h, for the isotope's tabulated quadrupole moment Q (Stone, IAEA, INDC(NDS)-0833, 2021).", "The remaining notes are on the crystal's structure and ground state.", "The gap in r²SCAN+rVV10 is typically 20 to 30% too narrow, by our tests."], "structure": {"cell": {"a": 9.75, "b": 8.974, "c": 9.298, "beta": 111.42}, "sites": [["Rb", "4e", 0, 0.1502, 0.25], ["K", "8f", 0.2037, 0.4481, 0.9827], ["B", "4e", 0, 0.7779, 0.25], ["As", "8f", 0.1329, 0.226, 0.6479]], "relaxed_in": "r²SCAN+rVV10", "starting_structure": "a calculated one, made by putting other elements into a structure from the Materials Project or the Crystallography Open Database and relaxing it with the learned potential PET-OMat"}, "values": {"sites": {"Rb": {"Vzz_1e21_V_per_m2": -3.08, "asymmetry": 0.64, "isotope": "87Rb", "quadrupole_coupling_size_MHz": 9.94, "highest_NQR_line_MHz": 5.3}, "K": {"Vzz_1e21_V_per_m2": 1.38, "asymmetry": 0.53, "isotope": "39K", "quadrupole_coupling_size_MHz": 2.02, "highest_NQR_line_MHz": 1.05}, "B": {"Vzz_1e21_V_per_m2": -2.59, "asymmetry": 0.01, "isotope": "11B", "quadrupole_coupling_size_MHz": 2.54, "highest_NQR_line_MHz": 1.27}, "As": {"Vzz_1e21_V_per_m2": -2.43, "asymmetry": 0.13, "Vzz_axis": "at 17° to its shortest bond (to B)", "isotope": "75As", "quadrupole_coupling_size_MHz": 18.3, "highest_NQR_line_MHz": 9.18}}}, "ground_state": {"method": "r²SCAN+rVV10", "program": "dft", "energy_above_hull_meV_per_atom": 0, "magnetic_order": "none"}, "notes_on_the_results": {"notes": ["Among the atoms of As, Vzz lies along 2 different directions.", "By Löwdin's projections, As's p orbital along the axis of Vzz holds 1.24 electrons, and the two across it 1.46 each on average. These counts move charge from anions to cations, so they compare only between sites with like neighbours, and to about 0.03 electron. In our tests such counts followed large changes of a gradient, but not always those of about 10%."]}, "run_times": {"this_property": ["r²SCAN+rVV10 single point with electric field gradients (12 atoms, 128 k-points): 7 s on 16 vCPUs (AMD EPYC).", "r²SCAN+rVV10 single point (12 atoms, 128 k-points): 13 s on 16 vCPUs (AMD EPYC).", "Together these used 5.3 vCPU-minutes."]}}